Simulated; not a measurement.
{"film": "amorphous In–Ga–Zn oxide (In:Ga:Zn = 2:1:3)", "defect": "one added H", "method": "Plane-wave PAW DFT in VASP 6.6.1, with the potentials In_d, Ga_d_GW, Zn, O and H, at 450 eV, in a periodic amorphous cell of about 72 metal atoms, made self-consistent at the one k-point (¼, ¼, ¼). Each run begins with a rough one in PBEsol, which in a charged cell gives a BRMIX warning, as it starts from neutral atoms. Every run is a single point at a structure that r²SCAN relaxed in our DFT code, in a cell that a learned potential had quenched. A defect's structure is a minimum from a search about one site. It needn't be the lowest there, nor its charge the stable one. The cell has one defect for about 100 O, and a uniform background cancels any charge. Its O are matched to the perfect film's by the least movement, which also names any vacant site, and a distance from the defect is from the nearest of that site and its H. r²SCAN and LAK are meta-GGAs, and HSE06 is a screened hybrid. A quadrupole coupling, as NMR sees it, is C_Q = eQV_zz/h, where V_zz is the largest principal value in size of the electric field gradient at the nucleus, with the atoms at rest and no spin. η is that tensor's asymmetry, from 0 to 1, and near 1 the sign of C_Q means little. Q is 2.85783 for ²H, −25.58 for ¹⁷O, 772 for ¹¹⁵In, 107 for ⁷¹Ga and 122 for ⁶⁷Zn, in mb (Pyykkö, Mol. Phys. 116, 1328, 2018), the last good to 8%. The cores are frozen, so their polarisation is left out. The atoms described are any H, any hydroxyl's O, the nearest metal to any H on metal and, where electrons are trapped, the nearby metal or pair of metals whose spheres gain most s electrons in r²SCAN. Beside an H, those must also match the metals that hold the electrons in our DFT code. If that leaves no O or no metal, the most changed one is added, which is that within 4 Å whose 1s level the defect moves most, up or down. In, Ga and Zn count as bonded to O within 2.65, 2.35 and 2.5 Å, and to H within 2.45, 2.2 and 2.25, and H to O within 1.3.", "film's_making": "The film is modelled by 7 cubic, periodic and stoichiometric cells of 162 atoms, with no surface and no hydrogen of their own. A learned potential cooled each from a melt, at 10 K/ps from 1,900 to 700 K, at no pressure. 3 more of this film's cells were dropped for beginning to crystallise. r²SCAN relaxed the cells to zero pressure, though a cube keeps a shear stress of about 1 GPa, and aged them: it put a vacancy (neutral, and +2) or a proton at each O, or a hydride beside each metal atom, relaxed, undid that and relaxed again, and kept any form that was over 0.04 eV lower with no O–O or metal–metal bond. A wider search can still find lower ones. A sputtered or ALD film isn't made so, and its structure may differ.", "known_errors": "Against PySCF's r²SCAN with all electrons in 11 small molecules, the gradients at In, Ga and Zn were on average 10 to 12% too small with the usual potentials, and 2 to 4% with semicore ones, which free the next s and p shells. With either they were about 4% too small at O, and 3% too large at H. In four cells of amorphous InGaZnO₄, semicore potentials raised In's by 10%, Ga's by 9% and Zn's by 4%. No value here is corrected for that. In five defects' cells with the usual potentials, a cutoff of 600 eV or four k-points moved an element's in r²SCAN by under 1% on average. No larger cell was tried, and no second code has repeated a film.", "lab_check": "Against seven measured couplings of Zn, Ga and O in crystalline oxides and hydroxides, r²SCAN's median miss was 20%, which misses our bar of 15%, LAK's 20% and HSE06's 18%. r²SCAN's were 20 to 26% too small at three Ga, 43% at the one Zn, and up to 17% too large at three O. With semicore potentials, which we tried afterwards, its median miss was 18%. We found none at In or H, or in a film.", "series": "Quadrupole couplings: added H atoms in amorphous In–Ga–Zn oxide (In:Ga:Zn = 2:1:3)", "cell": {"name": "cell 6, site 148", "atoms_with_no_defect": "In24 Ga12 Zn36 O90", "side_Å": 12.56, "film's_density_g/cm³": 6.06}, "charge": "−1", "hydrogen_is": "H on metal", "atoms_within_4_Å_of_the_defect_or_described_below,_by_their_numbers_in_this_cell,_xyz_in_Å": "H 162: 0.00 0.00 0.00; In 16: -1.19 -0.71 1.10; O 147: 2.08 -0.77 0.90; Zn 53: 1.01 -2.22 0.09; Zn 57: 1.31 0.62 2.01; O 118: 1.00 -1.36 -1.82; O 150: -2.55 0.53 0.03; In 8: 2.55 -0.09 -1.04; O 159: -0.21 2.33 -1.50; O 84: -0.50 0.59 2.71; O 161: -0.74 -2.72 0.61; O 148: 1.14 2.42 1.22; Zn 46: -1.98 2.10 -0.96; Ga 32: -0.52 -1.48 -2.91; Zn 62: 0.24 1.45 -3.06; In 6: -0.88 2.63 2.13; O 142: -2.18 -1.92 -2.15; Zn 58: -3.39 -0.43 -1.39; O 95: 2.74 1.80 -1.72; O 110: -2.84 -0.93 2.35; In 4: 1.40 3.45 -0.82", "about_this_form": ["This form came from a search for H on metal, which usually isn't the lowest at this charge: in r²SCAN a hydroxyl beside a metal–metal bond is often lower."], "nuclei": [{"nucleus": "²H of atom 162", "is": "an H on metal", "neighbours_(and_how_many_O_each_metal_has)": "In at 1.77 Å (4 O); nearest O at 2.39 and 2.48 Å", "C_Q_MHz": {"r²SCAN": 0.05, "LAK": 0.053, "HSE06": 0.051}, "η": {"r²SCAN": 0.04, "LAK": 0.04, "HSE06": 0.03}}, {"nucleus": "¹⁷O of atom 161", "is": "the most changed O within 4 Å", "neighbours_(and_how_many_O_each_metal_has)": "Zn at 1.89 Å (4 O), Zn at 1.96 Å (5 O), Zn at 2.09 Å (5 O), In at 2.12 Å (4 O)", "from_the_defect_Å": 2.89, "in_the_perfect_film": "Zn at 1.90 Å (4 O), Zn at 2.00 Å (5 O), In at 2.03 Å (5 O), Zn at 2.11 Å (5 O)", "moved_from_there_Å": 0.06, "in_the_perfect_film_in_r²SCAN": {"C_Q_MHz": -2.97, "η": 0.43}, "C_Q_MHz": {"r²SCAN": 1.46, "LAK": 1.4, "HSE06": 1.51}, "η": {"r²SCAN": 0.68, "LAK": 0.7, "HSE06": 0.7}}, {"nucleus": "¹¹⁵In of atom 16", "is": "the nearest metal to an H on metal", "neighbours": "O at 2.07, 2.12, 2.12 and 2.19 Å; H at 1.77 Å; nearest metal Zn at 2.86 Å", "from_the_defect_Å": 1.77, "in_the_perfect_film": "O at 2.03, 2.05, 2.07, 2.13 and 2.57 Å; nearest metal Zn at 2.90 Å", "moved_from_there_Å": 0.39, "in_the_perfect_film_in_r²SCAN": {"C_Q_MHz": -277, "η": 0.42}, "C_Q_MHz": {"r²SCAN": -369, "LAK": -370, "HSE06": -389}, "η": {"r²SCAN": 0.68, "LAK": 0.67, "HSE06": 0.67}}], "other_atoms_within_4_Å": {"columns": "the atom (and its neighbours), its distance from the defect in Å, C_Q in MHz in the perfect film in r²SCAN, the same here in r²SCAN, LAK and HSE06, and η here in r²SCAN", "rows": ["O 147 (In2Zn2) 2.39 1.54 2.04 2.02 2.09 0.28", "Zn 53 (4 O) 2.44 21.6 26.6 27.0 27.2 0.78", "Zn 57 (4 O) 2.48 17.7 21.4 21.7 21.5 0.58", "O 118 (In2GaZn, was InGaZn) 2.48 -5.36 -5.04 -4.86 -5.20 0.56", "O 150 (InZn3) 2.61 1.51 -1.65 -1.66 -1.59 0.96", "In 8 (4 O) 2.76 346 279 276 296 0.82", "O 159 (InZn2) 2.78 5.10 5.48 5.13 5.69 0.42", "O 84 (In3Zn) 2.82 2.70 2.11 1.95 2.26 0.30", "O 148 (In3Zn) 2.94 3.44 3.28 3.09 3.44 0.42", "Zn 46 (4 O) 3.04 -21.8 -25.9 -26.2 -26.9 0.41", "Ga 32 (4 O) 3.31 8.8 -12.6 -12.5 -13.1 0.65", "Zn 62 (4 O) 3.39 -28.6 -28.4 -28.7 -30.1 0.46", "In 6 (5 O) 3.50 -168 -155 -152 -163 0.73", "O 142 (InGaZn2) 3.61 -2.48 -2.83 -2.67 -2.98 0.31", "Zn 58 (4 O) 3.69 25.3 -26.6 -26.9 -27.7 0.77", "O 95 (In2Ga) 3.70 -4.92 5.16 4.87 5.34 0.96", "O 110 (In2Zn2) 3.80 1.76 1.45 1.31 1.56 0.40", "In 4 (6 O) 3.81 -164 -156 -156 -166 0.39"]}, "run_times": ["r²SCAN ground state, with core levels and field gradients, in VASP, 2 runs (162 to 163 atoms): 500 to 612 s each on 16 vCPUs (Intel Xeon).", "LAK ground state, with core levels and field gradients, in VASP (163 atoms): 792 s on 16 vCPUs (Intel Xeon).", "HSE06 ground state, with core levels and field gradients, in VASP (163 atoms): 3,016 s on 16 vCPUs (AMD EPYC)."]}